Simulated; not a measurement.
{"formula": "Cu3PS4", "space_group": "I-42m", "property": "Raman spectrum", "method": {"name": "harmonic modes at Γ, from force constants, Born charges and Raman tensors by perturbation theory in r²SCAN, with Placzek's formula for a powder's areas at 532 nm and 300 K, off resonance", "program": "The DFT code, with our own scripts for the modes, their symmetries and their areas", "known_error": "In our tests on 40 insulators, half of 110 measured Raman lines were met within 1.4%, and nine in ten within 7%; the line of largest area was the one that is measured strongest in 8 of 10 crystals (whose spectra we took from memory), and no efficiency was set against a measured one."}, "notes": ["Strongest means of largest area. Widths aren't calculated, and a narrow line may stand taller.", "Only a few kinds of bond are examined in naming a mode's motion, so it may also stretch others.", "The remaining notes are on the crystal's structure and ground state.", "r²SCAN puts Cu's and Ag's filled d levels too high, so such a compound's gap is typically 0.6 to 1.1 eV too narrow, and can close."], "caution": "Some of these results are doubtful; see the notes after them.", "structure": {"cell": {"a": 5.188, "c": 10.201}, "sites": [["Cu", "2a", 0, 0, 0], ["Cu", "4d", 0, 0.5, 0.25], ["P", "2b", 0, 0, 0.5], ["S", "8i", 0.232, 0.232, 0.3805]], "relaxed_in": "r²SCAN", "starting_structure": "a calculated one from the Open Quantum Materials Database"}, "values": {"lines_allowed_by_symmetry": 14, "strongest_line_cm-1": 361, "strongest_line_percent_of_area": 50, "strongest_line_efficiency_1e-9_per_cm_per_sr": 23000, "total_efficiency_1e-9_per_cm_per_sr": 46000, "lines": [{"frequency_cm-1": 73, "symmetry": "E", "area_percent_of_strongest": 2, "kinetic_energy_and_motion": "Cu 84%, S 16%"}, {"frequency_cm-1": 94, "symmetry": "B1", "area_percent_of_strongest": 3, "kinetic_energy_and_motion": "Cu 89%"}, {"frequency_cm-1": 112, "symmetry": "B2", "area_percent_of_strongest": 1, "kinetic_energy_and_motion": "Cu 89%"}, {"frequency_cm-1": 118, "symmetry": "E", "area_percent_of_strongest": 2, "kinetic_energy_and_motion": "Cu 87%"}, {"frequency_cm-1": 177, "symmetry": "E", "area_percent_of_strongest": "<1", "kinetic_energy_and_motion": "Cu 48%, S 37%, P 15%"}, {"frequency_cm-1": 198, "symmetry": "B2", "area_percent_of_strongest": "<1", "kinetic_energy_and_motion": "Cu 50%, S 35%, P 15%"}, {"frequency_cm-1": 274, "symmetry": "E", "area_percent_of_strongest": "<1", "kinetic_energy_and_motion": "S 84%, Cu 16%"}, {"frequency_cm-1": 285, "symmetry": "B2", "area_percent_of_strongest": 20, "kinetic_energy_and_motion": "S 86%"}, {"frequency_cm-1": 293, "symmetry": "E", "area_percent_of_strongest": 51, "kinetic_energy_and_motion": "S 82%"}, {"frequency_cm-1": 308, "symmetry": "A1", "area_percent_of_strongest": 11, "kinetic_energy_and_motion": "S 100%"}, {"frequency_cm-1": 337, "symmetry": "B1", "area_percent_of_strongest": 6, "kinetic_energy_and_motion": "S 89%"}, {"frequency_cm-1": 361, "symmetry": "A1", "area_percent_of_strongest": 100, "kinetic_energy_and_motion": "S 100%"}, {"frequency_cm-1": 447, "symmetry": "E", "area_percent_of_strongest": 1, "kinetic_energy_and_motion": "P 62%, S 38%; stretches P–S"}, {"frequency_cm-1": 464, "symmetry": "B2", "area_percent_of_strongest": "<1", "kinetic_energy_and_motion": "P 63%, S 37%; stretches P–S"}], "optical_modes_by_where_symmetry_allows_them": {"Raman": "2A1 + 2B1", "Raman and infrared": "4B2 + 6E", "neither Raman nor infrared": "A2"}, "mean_electronic_permittivity": 9.1}, "ground_state": {"method": "r²SCAN", "program": "dft", "energy_above_hull_meV_per_atom": 6, "magnetic_order": "none"}, "notes_on_the_results": {"notes": ["In the vibration at 361 cm⁻¹, with the largest move of an atom taken as 0.1 Å, the first-order changes of length include +0.10 Å for P–S (2.09 Å long) and −0.05 to −0.02 Å for Cu–S (2.27 to 2.31 Å long, and changing most at 2.27).", "With a least direct gap of only 1.36 eV in r²SCAN, the Raman strengths are rough, and in our test a gap of 1.2 eV gave ZnO the wrong strongest line. They grow fast as a gap narrows, so any error in the gap shows in them, and a laser of 2.33 eV that is near the real gap, or above it, gives other strengths, by resonance.", "Polar modes are given at their transverse frequencies, with only the Raman area that is scattered within about 15 cm⁻¹ of those. Their longitudinal and oblique waves scatter at other frequencies, up to 489 cm⁻¹, and are left out of the lines, the total and the shares.", "A separate calculation of its harmonic spectrum, by frozen waves, found no imaginary mode at its own wavevectors.", "The remaining notes are on the crystal's structure and ground state.", "The crystal lies 6 meV per atom above another structure of this formula, a measured one (COD 8104123) in space group Pmn2_1."]}, "run_times": {"this_property": ["r²SCAN DFPT Γ-point phonons, permittivity and Born charges with their ground state (8 atoms, 144 k-points, further k-points of its own for the field's response): 47 s on 16 vCPUs (AMD EPYC).", "r²SCAN DFPT Raman tensors and χ⁽²⁾ with their ground state (8 atoms, 5×5×5 k-mesh, 9×9×9 k-mesh for the density and further k-points of its own for the field's response): 2.5 min on 16 vCPUs (AMD EPYC).", "Together these used 52 vCPU-minutes."]}}